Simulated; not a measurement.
{"formula": "PrOBr", "space_group": "P4/nmm", "property": "lattice thermal conductivity", "of": {"temperature_K": 600}, "method": {"name": "the phonons' Boltzmann equation with three-phonon, four-phonon and isotope scattering, and wave-like tunnelling between branches, on forces from r²SCAN+rVV10", "program": "Our DFT code, phono3py 4.13 and FourPhonon 1.3, with our own scripts for the force constants", "known_error": "In our test of r²SCAN near 300 K on 44 crystals that are bonded in three dimensions, it lay typically 13% above single crystals' measured values and 50% above polycrystals', and one in ten was off by a factor of 2."}, "notes": ["The conductivity is a mean over directions, for the perfect lattice as it is at 0 K, whether or not that survives to this temperature.", "The force constants were fitted to the forces in 108 randomly displaced supercells, with Born charges found by perturbation theory in our DFT code with r²SCAN.", "The strongest bonds set the cubic forces' share, which says little of a loosely held atom.", "The carriers' medians are weighted by the heat that each mode carries, and that of the free path needn't be the product of the other two. These medians follow whichever modes still carry the heat, so more scattering can raise them.", "The carriers' speed along a direction is only its part that way, and the figures that name no direction are of the mean.", "Branches are counted from the lowest at each wavevector.", "The phonons' mesh has 2,025 wavevectors, and a listed mode's share of the heat is that of all its equivalent wavevectors together. The modes nearest Γ also stand for the longer waves that the mesh misses, so their shares, and those of the lowest frequencies, depend on the mesh. The four-phonon rates are sampled at random, so the lifetime and share of a mode that is scattered mostly that way can be far off.", "Tunnelling between branches is in the conductivity, and is left out of the shares of the heat and of the medians.", "The 4f levels of Pr, which scatter phonons and hold heat in a real crystal, are left out.", "Wavevectors q are in the reciprocal axes of the conventional cell.", "Our tests of these vibrations against measurement had no crystal with a partly filled 4f shell in the core.", "The remaining notes are on the crystal's structure and ground state.", "Pr is calculated as trivalent, with its 4f electrons held in the core, so their moment and levels are left out. Its PAW file is pslibrary's, regenerated with an added f projector that was set by agreement with VASP.", "Pr's filled 4f level can really lie above the anions' bands, and narrow the gap greatly.", "The gap in r²SCAN+rVV10 is usually too narrow, unless a real 4f level lies inside it."], "structure": {"origin_choice": 2, "cell": {"a": 4.107, "c": 7.364}, "sites": [["Pr", "2c", 0.25, 0.25, 0.1613], ["O", "2a", 0.75, 0.25, 0], ["Br", "2c", 0.25, 0.25, 0.636]], "relaxed_in": "r²SCAN+rVV10", "starting_structure": "a measured one from the Crystallography Open Database"}, "values": {"conductivity_W_per_m_K": 2.8, "conductivity_by_axis_W_per_m_K": {"a": 3.7, "b": 3.7, "c": 1.0}, "isotopically_pure_conductivity_W_per_m_K": 2.8, "conductivity_in_100_nm_grains_W_per_m_K": 2.5, "conductivity_by_axis_within_one_100_nm_grain_W_per_m_K": {"a": 3.2, "b": 3.2, "c": 0.91}, "frequency_below_which_heat_is_carried_in_100_nm_grains_cm-1": {"50%": 81, "90%": 398}, "percent_of_heat_by_the_lowest_three_branches_in_100_nm_grains": 56, "lattice_thermal_diffusivity_mm2_per_s": 1.5, "isochoric_heat_capacity_MJ_per_m3_K": 1.94, "heat_carriers": {"median_free_path_nm": 7.2, "median_speed_km_per_s": 2.5, "median_lifetime_ps": 3.1, "percent_of_heat_capacity_that_carries_half_the_heat": 5.3}, "heat_carriers_along_the_best_direction": {"median_speed_km_per_s": 2.0, "median_lifetime_ps": 3.0, "percent_of_heat_capacity_that_carries_half_the_heat": 3.5}, "heat_carriers_along_the_worst_direction": {"median_speed_km_per_s": 1.2, "median_lifetime_ps": 3.6, "percent_of_heat_capacity_that_carries_half_the_heat": 1.8}, "frequency_below_which_heat_is_carried_cm-1": {"50%": 74, "90%": 390}, "percent_of_heat_by_frequency_cm-1": {"0 to 50": 29, "50 to 100": 35, "100 to 150": 13, "150 to 200": 3, "200 to 250": 0, "250 to 300": 0, "300 to 350": 2, "350 to 400": 9, "400 to 450": 5, "over 450": 3}, "percent_of_heat_by_branch": {"1": 19, "2": 22, "3": 20, "4": 3, "5": 3, "6": 2, "7 to 18": 31}, "modes_that_carry_the_most_heat": [{"branch": 3, "at": "q = (1/15, 0, 0)", "equivalent_wavevectors": 4, "frequency_cm-1": 26, "speed_km_per_s": 4.6, "lifetime_ps": 35, "percent_of_heat": 3.5}, {"branch": 2, "at": "q = (1/15, 1/15, 0)", "equivalent_wavevectors": 4, "frequency_cm-1": 21, "speed_km_per_s": 2.7, "lifetime_ps": 85, "percent_of_heat": 2.4}, {"branch": 3, "at": "q = (1/15, 0, 1/9)", "equivalent_wavevectors": 8, "frequency_cm-1": 32, "speed_km_per_s": 4.3, "lifetime_ps": 9.2, "percent_of_heat": 1.3}, {"branch": 2, "at": "q = (1/15, 0, 0)", "equivalent_wavevectors": 4, "frequency_cm-1": 17, "speed_km_per_s": 3.0, "lifetime_ps": 26, "percent_of_heat": 1.1}, {"branch": 3, "at": "q = (1/15, 1/15, 1/9)", "equivalent_wavevectors": 8, "frequency_cm-1": 42, "speed_km_per_s": 4.4, "lifetime_ps": 7.3, "percent_of_heat": 1.0}, {"branch": 2, "at": "q = (2/15, 1/15, 1/9)", "equivalent_wavevectors": 16, "frequency_cm-1": 36, "speed_km_per_s": 2.7, "lifetime_ps": 11, "percent_of_heat": 0.9}, {"branch": 3, "at": "q = (1/15, 1/15, 0)", "equivalent_wavevectors": 4, "frequency_cm-1": 37, "speed_km_per_s": 4.6, "lifetime_ps": 9.7, "percent_of_heat": 0.8}, {"branch": 3, "at": "q = (2/15, 1/15, 1/9)", "equivalent_wavevectors": 16, "frequency_cm-1": 59, "speed_km_per_s": 4.0, "lifetime_ps": 4.1, "percent_of_heat": 0.8}], "heat_capacity_weighted_anharmonic_linewidth_percent_of_frequency": 2.9, "cubic_forces_at_classical_thermal_displacements_percent_of_harmonic": 20, "four_phonon_percent_of_heat_carrying_phonons_scattering": 16, "tunnelling_percent_of_conductivity": 5}, "ground_state": {"method": "r²SCAN+rVV10", "program": "our DFT code", "energy_above_hull_meV_per_atom": 0, "magnetic_order_without_4f_moments": "none"}, "notes_on_the_results": {"notes": ["The conductivity would be 24% higher without four-phonon scattering, and 5% lower in the relaxation-time approximation.", "Our own correction for the longest sound waves, which phono3py's mesh samples poorly, gives 5% of the conductivity.", "The grains' walls are taken to scatter every phonon. The conductivity in grains includes 0.15 W/(m K) of tunnelling, which was calculated again with the walls' scattering added to the modes' widths. The values by axis within one grain include tunnelling.", "Tunnelling isn't calculated again for the mean values without four-phonon scattering and with one isotope of each element, but is held at 0.15 W/(m K).", "By the fitted force constants, the lowest optical mode at Γ is 94 cm⁻¹, moving the atoms mostly perpendicular to c, with 66% of its kinetic energy on Br and 32% on Pr; and the lowest mode of the waves that double the cell, at Z, is 42 cm⁻¹, moving the atoms mostly perpendicular to c, with 83% of its kinetic energy on Pr. A mode can be low because its atoms are heavy, so these shares needn't show which atom is held most loosely.", "A separate calculation of its harmonic spectrum, by frozen waves, found no imaginary mode at its own wavevectors."]}, "run_times": {"this_property": ["Drawing of randomly displaced supercells: 1 s on 4 vCPUs (Intel Xeon).", "Our DFT code, r²SCAN+rVV10 single point, 110 runs: from 8 s (18 atoms, 6 k-points) to 24 s (24 atoms, 12 k-points) on 4 vCPUs (AMD EPYC), summing to 29 min.", "Our DFT code, r²SCAN+rVV10 single point, 2 runs (30 atoms, 10 k-points): 9 s each on 16 vCPUs (AMD EPYC).", "Our DFT code, r²SCAN DFPT permittivity and Born charges with their ground state (6 atoms, 64 k-points, 64-point k-mesh for the field's response in a reduced basis, 288-point k-mesh for the sum of the electric susceptibility): 59 s on 4 vCPUs (AMD EPYC).", "phono3py and FourPhonon, phonon Boltzmann transport with three-phonon scattering and randomly sampled four-phonon processes, after a fit of force constants to given forces (6 atoms, 2,025 three-phonon q-points): 4.0 min on 16 vCPUs (AMD EPYC).", "Together these used 3.1 vCPU-hours."]}}